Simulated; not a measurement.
{"material": "amorphous SiO₂/largely crystalline HfO₂ with an oxide layer of Sn, at 10.9×10¹⁴ cations/cm²", "family": "thinner and thicker dipole layers between amorphous silica and largely crystalline hafnia", "design": {"dopant": "Sn", "codopant": null, "share": 50, "cations": 12}, "added_cations_1e14_per_cm2": {"Sn": 10.88}, "method": "Learned potentials made this structure. NEP89 quenched the two films, and PET-MAD relaxed them, and then, with every mass set to 25 u, melted the middle of the stack at 5000 K, held it at 3200 K for 4.5 ps, cooled it to 1400 K in 9 ps and then to 100 K, and relaxed it. r²SCAN at 500 eV (PAW, Γ point, dipole correction) then relaxed it for up to 12 steps, towards 0.12 eV/Å. Atoms tagged 0 stayed where the potentials put them, and those tagged 2 moved as one body. The undoped stacks' and crystalline oxides' values were calculated beforehand in the DFT code, with the same PAW files. A threshold shift is the vacuum step of a blank, which is the same stack with a layer of HfO₂, less this stack's. The blank's layer has as many cations as this one. What HSE06 adds to the blank is taken from a blank with eight. No cell was tested for whether bonds still join the silica to the hafnia.", "check_against_measurements": "At this dose the method failed its check. With La, Al and Y, mean shifts from the blank were 0.37 V off, where predicting no shift gives 0.29, though the three came out in the measured order. From the stack with no layer, which wasn't the check's zero, they were 0.20 V off. The measured values were interpolated or scaled from other doses, and the other elements and quantities are unchecked at this one. No measured shift was compared for Sn.", "limits": "There is no silicon channel, gate metal or fixed charge, and the layer was put at the interface by hand. The potentials have no explicit long-range electrostatics. PET-MAD's energies favour large dipoles more than r²SCAN's do, so it probably exaggerates differences between layers. The slab's free faces can set its gap. The melt's height is fixed by an assumed volume for each oxide, which the added thickness mostly repeats.", "note": "This is one small glass. Its step scatters from glass to glass by 0.6 to 1.2 V, depending on the layer, so only the mean of many is a prediction. A state's shares are as the DFT code divides it among the atoms, and another division would give other shares.", "zero_of_the_shifts": "The blank only adds HfO₂ to HfO₂, which should shift nothing, yet its vacuum step lies 0.41 ± 0.05 V from that of the stack with no layer, for an unknown cause. So the zero of these shifts is unsure by about that much, and those from the blank were mostly more negative than the measured ones.", "threshold_shift_of_all_cells_V": {"mean": 0.073, "standard_error": 0.07, "cells": 122, "mean_from_the_stack_with_no_layer": 0.473}, "r2SCAN": {"vacuum_step_hafnia_less_silica_eV": -1.215, "slab_gap_eV": 2.329, "highest_filled_state_shares": {"O": 0.96, "Si": 0.0, "Hf": 0.03, "Sn": 0.01}, "lowest_empty_state_shares": {"O": 0.59, "Si": 0.04, "Hf": 0.02, "Sn": 0.35}, "threshold_shift_V": -0.458, "largest_force_left_eV_per_angstrom": 0.348, "dopants": {"Sn": {"effective_coordination_number": 5.1, "oxygen_bond_angstrom": 2.04, "share_of_its_oxygens_on_Si": 0.24, "share_of_its_oxygens_on_Hf": 0.56}}, "Si_O_Si_bridges": 43, "oxygens_on_one_Si": 10, "O_O_bonds": 0}, "structure_from_the_learned_potentials": {"cell_angstrom": [10.5, 10.5, 31.0], "elements": "O O O O O Si Si O Si Si Si Si O O O O O O Si O O O Si O Si Si O Si Si O O O O O O Si O O O O Si O O O O Si Si Si O O O Si Si Si O O O O O O O Si O O O Si O O Si Si O O Hf O O O Hf Hf O O O O Hf O O Hf O O Hf O Hf O O O Hf O O O O O Hf Hf O O O O O O O Hf O O O O O O O Hf Hf Hf Hf O O O O O Hf O O Hf Hf O O Hf Hf O O Hf Hf O Hf Hf O O Sn Sn Sn O Sn O Sn O O O O O O Sn O Sn O Sn O O O O O O Sn O Sn O O O O O Sn O Sn O", "tags": "000111011101001011000011101100111010001100010100101011000010011110001111122112112121112111222211122221122222211211121122211122222212112112111221111111111111111111111111111111111111", "positions_angstrom": [[0.65, 7.372, 8.862], [7.923, 1.244, 9.091], [8.606, 9.774, 6.078], [1.296, 5.682, 13.814], [3.22, 9.964, 10.784], [7.536, 6.975, 10.246], [7.054, 9.508, 6.52], [6.02, 3.836, 12.71], [8.182, 2.843, 9.458], [6.085, 4.328, 11.198], [3.577, 5.791, 7.452], [6.365, 8.438, 12.425], [9.646, 9.429, 8.385], [1.666, 3.479, 5.526], [9.044, 7.589, 10.374], [0.365, 2.667, 7.624], [4.956, 0.681, 16.962], [1.558, 7.755, 19.232], [6.63, 6.561, 7.256], [2.725, 1.775, 7.147], [2.504, 6.864, 6.853], [7.392, 6.573, 8.7], [3.611, 1.532, 13.811], [10.471, 2.899, 12.611], [0.891, 1.628, 13.0], [6.426, 0.661, 8.828], [5.545, 0.525, 10.162], [0.114, 3.899, 11.31], [10.016, 9.482, 6.817], [9.395, 3.806, 5.753], [9.554, 3.283, 10.23], [7.706, 8.759, 13.36], [0.355, 0.32, 13.832], [0.58, 0.2, 6.634], [2.177, 2.258, 13.759], [1.262, 1.297, 7.637], [8.175, 3.65, 8.066], [7.003, 2.709, 5.826], [7.066, 5.645, 11.052], [4.548, 4.435, 10.601], [0.353, 3.848, 6.477], [1.536, 0.612, 9.065], [5.041, 6.431, 7.544], [1.377, 1.06, 11.577], [3.737, 4.37, 6.707], [2.768, 6.28, 13.356], [5.783, 1.675, 6.136], [3.136, 2.977, 6.142], [1.332, 2.568, 20.574], [4.432, 2.27, 5.409], [3.354, 0.024, 14.415], [7.929, 3.869, 6.479], [3.005, 4.993, 10.479], [1.696, 10.438, 10.497], [6.676, 9.743, 8.093], [6.801, 7.912, 6.35], [5.627, 1.62, 7.77], [6.175, 0.134, 5.694], [2.919, 6.06, 11.73], [0.434, 5.36, 7.094], [0.163, 8.031, 6.4], [10.174, 8.428, 9.582], [0.608, 9.243, 10.64], [6.86, 3.213, 10.31], [6.627, 8.18, 10.832], [0.928, 6.899, 7.306], [2.892, 5.455, 8.884], [7.207, 5.324, 6.369], [4.584, 0.135, 11.384], [10.386, 6.208, 13.221], [1.659, 4.033, 10.718], [2.772, 7.896, 13.646], [8.196, 7.851, 18.373], [1.375, 0.15, 23.578], [10.119, 8.256, 25.589], [3.54, 4.041, 21.587], [4.732, 5.865, 21.33], [3.122, 1.567, 24.062], [1.799, 9.096, 16.04], [2.679, 9.307, 21.453], [6.624, 0.197, 25.533], [5.186, 0.42, 20.246], [10.12, 6.816, 24.065], [5.888, 6.402, 17.756], [8.305, 7.061, 16.369], [8.523, 9.687, 21.568], [4.871, 7.93, 23.775], [4.93, 7.903, 20.604], [1.352, 7.693, 21.22], [3.208, 6.706, 17.098], [4.872, 9.403, 25.164], [8.383, 5.402, 23.579], [3.122, 0.198, 25.535], [8.368, 7.928, 23.777], [3.81, 2.429, 17.135], [7.978, 5.891, 19.207], [1.19, 0.288, 19.345], [6.618, 8.256, 25.591], [4.871, 2.682, 23.772], [6.623, 5.446, 25.534], [4.872, 4.153, 25.162], [1.384, 0.46, 21.388], [6.67, 2.077, 21.854], [10.124, 5.447, 25.539], [3.122, 5.448, 25.536], [3.122, 8.258, 25.589], [8.383, 0.15, 23.579], [1.374, 5.4, 23.58], [10.124, 0.196, 25.536], [6.423, 0.497, 18.509], [6.675, 9.32, 22.129], [8.372, 2.679, 23.776], [6.626, 6.404, 21.984], [9.793, 8.914, 17.95], [0.275, 6.06, 17.395], [1.371, 7.928, 23.778], [10.18, 6.691, 22.004], [1.959, 5.749, 18.399], [3.12, 6.818, 24.064], [6.619, 6.817, 24.065], [1.372, 9.403, 25.164], [9.074, 4.067, 21.126], [9.616, 2.382, 18.677], [3.277, 1.362, 21.947], [4.876, 0.154, 23.578], [10.124, 3.006, 25.586], [8.372, 9.402, 25.164], [6.62, 3.007, 25.588], [1.375, 2.679, 23.775], [1.374, 4.152, 25.164], [8.43, 5.969, 21.222], [3.124, 3.006, 25.588], [6.455, 8.935, 18.42], [1.604, 4.217, 21.676], [6.621, 1.569, 24.063], [2.942, 6.656, 22.037], [9.13, 5.809, 14.246], [8.375, 4.152, 25.163], [4.796, 9.644, 21.659], [9.905, 1.272, 21.866], [4.864, 2.46, 20.911], [10.123, 1.566, 24.062], [4.873, 5.403, 23.578], [3.788, 5.974, 19.479], [7.427, 7.168, 14.545], [3.929, 9.607, 16.101], [8.623, 2.328, 16.749], [6.981, 2.553, 19.03], [4.599, 7.686, 18.652], [5.772, 4.38, 20.367], [1.067, 2.239, 18.554], [7.87, 0.604, 17.194], [8.501, 8.001, 20.407], [5.077, 4.079, 16.8], [7.594, 2.392, 15.009], [3.805, 5.487, 14.31], [10.432, 7.834, 13.269], [1.256, 9.08, 14.087], [5.197, 8.118, 15.768], [6.496, 4.553, 18.481], [2.22, 3.795, 17.911], [4.721, 6.104, 15.972], [3.455, 9.245, 18.055], [4.464, 2.419, 14.883], [10.146, 5.392, 11.826], [5.306, 9.646, 12.422], [10.194, 3.381, 16.1], [1.208, 5.471, 20.299], [8.438, 2.29, 20.595], [2.121, 1.292, 17.114], [6.138, 3.564, 14.62], [0.116, 9.293, 21.517], [4.239, 1.429, 12.322], [6.469, 5.468, 15.147], [7.899, 4.22, 17.077], [8.026, 0.359, 20.05], [9.448, 5.255, 16.257], [4.309, 2.437, 18.993], [1.231, 9.295, 18.001], [5.884, 7.098, 13.189]]}, "structure_after_r2SCAN": {"cell_angstrom": [10.5, 10.5, 31.0], "elements": "O O O O O Si Si O Si Si Si Si O O O O O O Si O O O Si O Si Si O Si Si O O O O O O Si O O O O Si O O O O Si Si Si O O O Si Si Si O O O O O O O Si O O O Si O O Si Si O O Hf O O O Hf Hf O O O O Hf O O Hf O O Hf O Hf O O O Hf O O O O O Hf Hf O O O O O O O Hf O O O O O O O Hf Hf Hf Hf O O O O O Hf O O Hf Hf O O Hf Hf O O Hf Hf O Hf Hf O O Sn Sn Sn O Sn O Sn O O O O O O Sn O Sn O Sn O O O O O O Sn O Sn O O O O O Sn O Sn O", "tags": "000111011101001011000011101100111010001100010100101011000010011110001111122112112121112111222211122221122222211211121122211122222212112112111221111111111111111111111111111111111111", "positions_angstrom": [[0.65, 7.372, 8.862], [7.923, 1.244, 9.091], [8.606, 9.774, 6.078], [1.324, 5.599, 13.632], [3.219, 9.946, 10.788], [7.478, 6.999, 10.251], [7.054, 9.508, 6.52], [5.95, 3.843, 12.685], [8.218, 2.829, 9.44], [6.107, 4.323, 11.191], [3.577, 5.791, 7.452], [6.326, 8.528, 12.439], [9.646, 9.429, 8.385], [1.666, 3.479, 5.526], [8.966, 7.671, 10.372], [0.365, 2.667, 7.624], [4.957, 0.754, 16.913], [1.432, 7.489, 18.993], [6.63, 6.561, 7.256], [2.725, 1.775, 7.147], [2.504, 6.864, 6.853], [7.392, 6.573, 8.7], [3.5, 1.547, 13.72], [10.424, 2.928, 12.522], [0.804, 1.645, 12.964], [6.426, 0.661, 8.828], [5.524, 0.552, 10.139], [0.18, 3.847, 11.186], [10.016, 9.482, 6.817], [9.395, 3.806, 5.753], [9.647, 3.2, 10.116], [7.836, 8.638, 13.113], [0.249, 0.316, 13.753], [0.58, 0.2, 6.634], [2.077, 2.29, 13.721], [1.262, 1.297, 7.637], [8.175, 3.65, 8.066], [7.003, 2.709, 5.826], [7.07, 5.677, 11.117], [4.602, 4.416, 10.527], [0.353, 3.848, 6.477], [1.536, 0.612, 9.065], [5.041, 6.431, 7.544], [1.346, 1.044, 11.567], [3.737, 4.37, 6.707], [2.753, 6.274, 13.184], [5.783, 1.675, 6.136], [3.136, 2.977, 6.142], [1.405, 2.378, 20.201], [4.432, 2.27, 5.409], [3.217, 0.013, 14.265], [7.929, 3.869, 6.479], [3.05, 4.932, 10.423], [1.694, 10.43, 10.492], [6.676, 9.743, 8.093], [6.801, 7.912, 6.35], [5.627, 1.62, 7.77], [6.175, 0.134, 5.694], [2.925, 6.076, 11.576], [0.434, 5.36, 7.094], [0.163, 8.031, 6.4], [10.161, 8.427, 9.58], [0.614, 9.226, 10.638], [6.953, 3.239, 10.346], [6.455, 8.11, 10.86], [0.928, 6.899, 7.306], [2.892, 5.455, 8.884], [7.207, 5.324, 6.369], [4.558, 0.19, 11.36], [10.452, 6.14, 12.989], [1.754, 3.918, 10.679], [2.716, 7.882, 13.48], [8.047, 7.645, 18.128], [1.377, 0.028, 23.252], [10.122, 8.133, 25.263], [3.523, 3.957, 21.32], [4.737, 5.804, 20.982], [3.124, 1.444, 23.736], [1.579, 9.078, 15.884], [2.65, 9.202, 21.096], [6.626, 0.074, 25.207], [5.193, 0.417, 19.924], [10.122, 6.693, 23.739], [6.015, 6.417, 17.427], [8.476, 6.943, 16.091], [8.492, 9.534, 21.265], [4.873, 7.807, 23.449], [4.902, 7.838, 20.22], [1.349, 7.57, 20.976], [3.312, 6.52, 16.771], [4.874, 9.28, 24.838], [8.385, 5.279, 23.253], [3.124, 0.075, 25.209], [8.371, 7.805, 23.451], [3.87, 2.546, 16.975], [8.034, 5.696, 18.938], [1.049, 0.133, 18.998], [6.62, 8.133, 25.265], [4.873, 2.559, 23.446], [6.625, 5.324, 25.208], [4.874, 4.03, 24.836], [1.377, 0.333, 21.064], [6.715, 2.006, 21.553], [10.127, 5.324, 25.213], [3.124, 5.325, 25.21], [3.125, 8.135, 25.263], [8.385, 0.027, 23.253], [1.376, 5.277, 23.254], [10.126, 0.073, 25.21], [6.544, 0.402, 18.224], [6.635, 9.23, 21.787], [8.374, 2.556, 23.45], [6.62, 6.328, 21.668], [9.599, 8.762, 17.751], [0.45, 6.012, 16.959], [1.373, 7.806, 23.452], [10.186, 6.542, 21.682], [2.039, 5.6, 18.091], [3.122, 6.695, 23.738], [6.621, 6.694, 23.739], [1.374, 9.28, 24.838], [9.205, 3.938, 20.839], [9.669, 2.285, 18.311], [3.272, 1.238, 21.637], [4.879, 0.032, 23.252], [10.126, 2.883, 25.26], [8.374, 9.279, 24.838], [6.622, 2.884, 25.262], [1.377, 2.556, 23.449], [1.376, 4.029, 24.838], [8.43, 5.819, 20.966], [3.126, 2.884, 25.262], [6.458, 8.884, 18.215], [1.573, 4.01, 21.359], [6.623, 1.446, 23.737], [2.971, 6.586, 21.714], [9.188, 5.623, 13.94], [8.377, 4.029, 24.837], [4.774, 9.578, 21.279], [9.951, 1.213, 21.568], [4.869, 2.412, 20.684], [10.125, 1.443, 23.736], [4.875, 5.28, 23.252], [3.84, 5.879, 19.123], [7.71, 7.024, 14.267], [3.548, 9.959, 16.192], [8.661, 2.216, 16.422], [7.042, 2.475, 18.723], [4.578, 7.656, 18.227], [5.837, 4.316, 20.075], [1.1, 2.036, 18.22], [7.937, 0.478, 16.849], [8.441, 7.828, 20.143], [5.319, 3.933, 16.57], [7.55, 2.312, 14.752], [3.842, 5.512, 14.089], [10.418, 7.754, 13.168], [1.219, 9.092, 13.919], [4.902, 8.447, 15.992], [6.559, 4.479, 18.171], [2.142, 3.644, 17.526], [4.832, 6.518, 15.463], [3.191, 9.155, 18.0], [4.417, 2.385, 14.758], [10.25, 5.395, 11.56], [5.381, 9.813, 12.431], [10.24, 3.21, 15.697], [1.268, 5.226, 19.958], [8.466, 2.197, 20.319], [2.311, 1.159, 16.78], [6.111, 3.553, 14.591], [0.091, 9.17, 21.213], [4.122, 1.488, 12.226], [6.516, 5.506, 14.907], [8.015, 4.136, 16.784], [8.079, 0.266, 19.777], [9.593, 5.089, 15.98], [4.22, 2.584, 18.836], [1.011, 9.005, 17.828], [5.767, 7.388, 13.474]]}, "run_times": ["melt and quench of 2 cells with the learned potential PET-MAD, 64 runs (180 atoms): 2,368 to 6,278 s each on 4 vCPUs (AMD EPYC, Intel Xeon).", "r²SCAN relaxation, 126 runs (180 atoms): 95 to 953 s each on 16 vCPUs (AMD EPYC, Intel Xeon).", "HSE06 single point, 4 runs (180 atoms): 495 to 912 s each on 16 vCPUs (AMD EPYC, Intel Xeon)."]}